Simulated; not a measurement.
{"formula": "Yb2CdS4", "space_group": "Fd-3m", "property": "the band gap in LAK, TASK, mTASK or HLE17, semilocal stand-ins for a hybrid", "method": {"name": "a meta-GGA made for gaps, starting from the crystal as relaxed in r²SCAN", "program": "VASP 6.6.1", "settings": {"functional": "HLE17"}, "run_in": "HLE17", "in_general": "Each meta-GGA is self-consistent on the ground state's structure and magnetic order, without spin–orbit coupling. Against measured gaps, our mean signed errors for s–p semiconductors and for insulators over 4.5 eV were: TASK +0.1 and −0.5 eV, mTASK +0.4 and +0.5, LAK −0.2 and −2.4, HLE17 −0.3 and −1.7, and r²SCAN −0.6 and −2.5. All were low for oxides with empty d shells, and TASK averaged −0.7 in oxides and fluorides. VASP gives the levels, and our own scripts find the band edges. Any check in GPAW calls Libxc through a wrapper of our own for LAK and HLE17, and makes some of its PAW files afresh.", "caveats": ["In an insulator, potentials of this kind put the f levels of Yb too near the Fermi level. So a real gap that involves them usually comes out too small, and is often missing where the shell holds electrons.", "The ground state's runs didn't search the filling of the open d or f shell, so a state of lower energy, perhaps with a gap, may have been missed.", "HLE17's authors scaled its exchange and correlation empirically, partly to match semiconductors' measured band gaps, and this crystal may have been among those used."]}, "notes": ["In an insulator, potentials of this kind put the f levels of Yb too near the Fermi level. So a real gap that involves them usually comes out too small, and is often missing where the shell holds electrons."], "structure": {"origin_choice": 2, "cell": {"a": 11.12}, "sites": [["Yb", "16c", 0, 0, 0], ["Cd", "8b", 0.375, 0.375, 0.375], ["S", "32e", 0.2424, 0.2424, 0.2424]], "relaxed_in": "r²SCAN", "starting_structure": "a calculated one from the Materials Project"}, "values": {"band_gap_in_HLE17_in_eV": 0, "excess_of_the_least_direct_gap_over_the_band_gap_in_HLE17_in_eV": null}, "notes_on_the_results": {"notes": ["Band gap in HLE17, by VASP, on the structure and in the magnetic order that r²SCAN gave: none, as the valence and conduction bands overlap, by at least 0.52 eV. It keeps the ground state's symmetry and order of moments, so a gapped state with the orbitals or the charges ordered otherwise would be missed.", "Band gap in r²SCAN itself, by our DFT code in the ground state: none, as the valence and conduction bands overlap, by at least 0.15 eV.", "Moments within atomic spheres in HLE17: Yb 0.17 μB (r²SCAN has 0.76)."]}, "run_times": {"this_calculation": ["VASP, HLE17 ground state and band-edge search, including its r²SCAN start (14 atoms, 75 k-points, spin-polarised): 2.0 h on 16 vCPUs (Intel Xeon)."]}}